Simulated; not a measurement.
{"series": "Loss of Cl from PClₙ as a radical, in the gas", "what_changes": "the number of ligands, n", "about": "These values are gathered from the members' own records, and the series may have further members that aren't given here. A pair of members is compared in the methods that have both. The methods disagree on it if two put it in opposite orders, each by more than any stated margin, and it's otherwise too close to tell if one is within that margin. Signs are counted likewise. A percentage is null where the mean size is within the margin. Agreement between methods doesn't show that they're right.", "quantities": [{"quantity": "the reaction's enthalpy at 298 K, in kJ/mol", "methods_and_checks": ["Single points, in Gaussian bases, on PBE0-D3(BJ) structures, with shared vibrational and spin–orbit terms. CCSD(T) is in a triple-zeta basis, with MP2's correction to quadruple zeta. A member may never have been made. The check that follows covers only the members that are marked as within it. On 36 measured main-group bond enthalpies (nearly all to H, halogens or alkyls, and none of them to Ga or In), ωB97M-V is off by a mean of 10 kJ/mol (3.1%), and passes the marks that were set beforehand."], "members": [{"member": "PCl5", "note": "It's within the check.", "ωB97M-V": 234.0, "PBE0-D3(BJ)": 226.0, "r²SCAN-D4": 218.5, "ωB97M(2)": 234.8, "CCSD(T)": 230.7}, {"member": "PCl4", "note": "It's within the check.", "ωB97M-V": 90.0, "PBE0-D3(BJ)": 111.0, "r²SCAN-D4": 120.9, "ωB97M(2)": 83.4, "CCSD(T)": 79.6}, {"member": "PCl3", "note": "It's within the check. ωB97M-V is 9% from this reaction's measured enthalpy, which is 356 kJ/mol by the data of Luo, Bond Dissociation Energies, CRC Handbook of Chemistry and Physics (2010), Tables 2 to 4. Either may be at fault.", "ωB97M-V": 324.3, "PBE0-D3(BJ)": 316.3, "r²SCAN-D4": 315.9, "ωB97M(2)": 319.1, "CCSD(T)": 310.7}, {"member": "PCl2", "note": "It's within the check.", "ωB97M-V": 331.9, "PBE0-D3(BJ)": 329.2, "r²SCAN-D4": 330.0, "ωB97M(2)": 320.3, "CCSD(T)": 311.3}, {"member": "PCl", "note": "It's within the check. ωB97M-V's reaction energy is 29 kJ/mol above CCSD(T)'s 311 (both electronic), so the main value is unsure.", "ωB97M-V": 335.5, "PBE0-D3(BJ)": 339.4, "r²SCAN-D4": 342.2, "ωB97M(2)": 317.0, "CCSD(T)": 307.0}], "agreement": {"margin": 4.0, "all methods": {"on_each_member's_sign": {"agree": 5, "disagree": 0}, "on_each_pair's_order": {"agree": 7, "disagree": 1, "too_close_to_tell": 2}}, "PBE0-D3(BJ) against ωB97M-V": {"on_each_member's_sign": {"agree": 5, "disagree": 0}, "on_each_pair's_order": {"agree": 9, "disagree": 0, "too_close_to_tell": 1}, "mean_difference": 1.24, "mean_absolute_difference_as_percent_of_the_mean_size": 3.3, "mean_absolute_difference_in_changes_between_members_as_percent_of_their_mean_size": 11.9}, "r²SCAN-D4 against ωB97M-V": {"on_each_member's_sign": {"agree": 5, "disagree": 0}, "on_each_pair's_order": {"agree": 9, "disagree": 0, "too_close_to_tell": 1}, "mean_difference": 2.36, "mean_absolute_difference_as_percent_of_the_mean_size": 4.8, "mean_absolute_difference_in_changes_between_members_as_percent_of_their_mean_size": 18.3}, "ωB97M(2) against ωB97M-V": {"on_each_member's_sign": {"agree": 5, "disagree": 0}, "on_each_pair's_order": {"agree": 7, "disagree": 0, "too_close_to_tell": 3}, "mean_difference": -8.22, "mean_absolute_difference_as_percent_of_the_mean_size": 3.2, "mean_absolute_difference_in_changes_between_members_as_percent_of_their_mean_size": 7.6}, "CCSD(T) against ωB97M-V": {"on_each_member's_sign": {"agree": 5, "disagree": 0}, "on_each_pair's_order": {"agree": 7, "disagree": 0, "too_close_to_tell": 3}, "mean_difference": -15.3, "mean_absolute_difference_as_percent_of_the_mean_size": 5.8, "mean_absolute_difference_in_changes_between_members_as_percent_of_their_mean_size": 10.3}}}, {"quantity": "the length of the bond that breaks, in Å", "methods_and_checks": ["Relaxed in PBE0-D3(BJ), in the DFT code. On 33 measured gas-phase bond lengths, PBE0-D3(BJ) is off by a mean of 0.009 Å (0.5%), and passes the marks that were set beforehand."], "members": [{"member": "PCl5", "PBE0-D3(BJ)": 2.125}, {"member": "PCl4", "PBE0-D3(BJ)": 2.145}, {"member": "PCl3", "PBE0-D3(BJ)": 2.048}, {"member": "PCl2", "PBE0-D3(BJ)": 2.034}, {"member": "PCl", "PBE0-D3(BJ)": 2.015}]}]}